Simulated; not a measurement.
{"title": "A matched pair for the selective deposition of Mo: MoF₆, with no inhibitor, on Ru(10-10) and on Si₃N₄", "precursor": "MoF₆ [molybdenum hexafluoride]", "co-reactant": "H₂ [hydrogen]", "series": ["Selective deposition: MoF₆ [molybdenum hexafluoride], with no inhibitor, on two surfaces. The first is each member in turn, and the second is amorphous Si₃N₄ with 4.3 NH₂ and 4.3 NH per nm²"], "method": "Plane-wave PAW DFT, on periodic slabs. Learned potentials quenched any glass and proposed the poses and paths, and r²SCAN+rVV10 refined the lowest, so it gives the structures, bond lengths and charges. The other functionals' energies are single points on those structures, with hybrids only where the slab has a gap. A lower pose or path may exist, and only a few sorts of first reaction were searched.", "known_errors": "Such calculations failed our test of whether they predict a measured selectivity. A kinetic rule, which we fixed beforehand, turned their energies into a call of growth on one surface, on the other, or with no selectivity. It was right for 22 of 50 published cases (44%), where always saying “no selectivity” is right for 25. Of the 25 selective cases it got 6 and had 3 backwards, and it called 9 of the other 25 selective. Where all the functionals agreed it was right for 19 of 38. On 24 further cases it got 11, as does that same guess. This tests the slabs, the energies and that rule together, and says nothing of any one energy's accuracy. The simpler comparisons of rates that are given here weren't tested themselves, and neither they nor the methods' agreement should be read as a forecast of whether or where a film grows. Each surface is one small, ideal patch, which is taken to stay as it is. A rate is that of the most reactive site that was found, however scarce, so a face with few such sites can seem as reactive as one with many. Steps, grain boundaries, dirt, later reactions, the precursor's decomposition in the gas and the growth of nuclei are left out, so a ratio of first steps' rates isn't a film's selectivity. This method's transition states missed our check against measurements: r²SCAN+rVV10 put 18 of 19, mostly of small molecules on silicon and metals, lower against the gas than experiments do, and was off by 0.38 eV on average (76% of their mean size, or 3.7 decades in a rate at 250 °C), and rev-vdW-DF2 by 0.30 eV (59%). A second check judged r²SCAN+rVV10's mean errors by pass marks that we fixed beforehand. Its measurements are mostly of small molecules, and its desorptions mostly of weakly bound ones, near 200 K. The 55 free-energy barriers to desorption from metals were 22% off, mostly too high, which passes, but is no better than guessing one value for all (rev-vdW-DF2 was 30% off, mostly too low, and misses). Without Au and Ag r²SCAN+rVV10's error is 32%, which would miss. The 31 on bare oxides and graphite were 18% off, which passes (rev-vdW-DF2 was 29% off, and misses). The 20 prefactors of desorption were 1.5 decades off, mostly too high, which only just passes, but is no better than guessing one value for all. The 16 free-energy barriers to a first reaction on metals were 26% off, mostly too low, which misses (rev-vdW-DF2 was 26% off, mostly too low, and misses). The 14 free-energy barriers to a layer's decomposition on metals were 51% off, mostly too high, which misses, and is no better than guessing one value for all (rev-vdW-DF2 was 50% off, and misses). The worst was four times too high, in a perfect layer that left its fragments no free site, and 3 more layers gave no value. The 10 chances that a precursor reacts at a collision were 4.2 decades off, too high in 8, which misses, and is no better than guessing one value for all (rev-vdW-DF2 was 4.0 decades off, too high in 8, and misses). About half of those references are our estimates from the dose that saturates a face, whereas the calculation is for its best site. The 12 chances that H₂ or CH₄ reacts at a collision with a metal were 1.6 decades off, too high in 12, which passes (rev-vdW-DF2 was 1.0 decades off, too high in 10, and passes). The 43 full layers' densities were 27% off, which misses. On metals the outcome was right for 42 of 43 molecules that react on heating, and 18 of 27 that leave whole, which misses. Another 5 of its slowest cases hadn't ended. No rate was checked for a precursor of Mo, Ru or Hf, on a native oxide, or for any precursor on a layer. The Si₃N₄ slab isn't in its lowest form. The values here count from the slab as it was prepared, unless they say otherwise.", "definitions": "Energies are electronic ones, in eV, with no zero-point term. A binding energy, a top and a reaction energy count from the surface and the molecule apart, and are negative where they lie lower. A reaction's top is its highest saddle, or what stands in for one, and its products may lie higher still. Its barrier is that top above the whole molecule's bound state, as it's given. No barrier was searched between that state and the gas or a path's start, so the desorption barrier is taken as the binding's size. A reaction's values are those of the site where its path was followed, and its product may lie lower at another. A table of the fastest reaction's rates takes each method's own fastest at each temperature. A star marks what is bound to the surface, and ·H a molecule or ligand that has taken up a hydrogen.", "rates": {"about": "Rates are by transition-state theory, from each named method's energies on r²SCAN+rVV10's structures, with a value for each temperature. The spread is the range of the methods' logarithms. rev-vdW-DF2 and optB88-vdW are close kin, so their agreement shows little. Gases are ideal, with their translation, rigid rotation, symmetry number and spin. Calculated vibrations are r²SCAN+rVV10's harmonic ones, of the whole molecule and of the surface's light atoms that it engages. A small imaginary one counts as real, and any under 50 cm⁻¹ is raised to that. Estimated vibrations come from a rule of ours, which turns a gas's rigid motions into soft vibrations and is fitted to calculated ones, so their prefactors are only typical ones. On 919 calculated states, most of them outside that fit, it misses the free energy's thermal part by 12% on average (about 13-fold in a rate at 280 °C), and by far more with bulky ligands, so it's shifted to match a like calculated state where there is one. Every site is taken to cover 0.2 nm², to match the calculated one, to ignore its neighbours and to trap each molecule that strikes it while it's empty. Desorption follows from that by detailed balance. “At once” marks a constant over kT/h, about 10¹³ s⁻¹, where this theory fails and no spread is given. A reaction's rate is how fast an unreacted site is converted for good, if that were its only reaction. A product can fall back until its by-product leaves, or until a further step uses it up, which is assumed to take a second. Only the time that a site spends unreacted is counted, so a rate can exceed that step's. A reaction with no barrier, whose product lies below the bound molecule, is taken straight from the gas, with no wait as that molecule, so its rate is an upper limit. An H atom that splits off an arriving molecule on a metal is assumed not to return. The rate includes the wait for a molecule, so it can't exceed the collisions, and methods that all reach that limit may still differ on the barrier. Tunnelling, other conformers and a weakly bound molecule's free gliding are left out, so the spread isn't the whole error. These are single steps on an ideal face, and not rates of growth.", "celsius": [250, 400, 550], "pressures_Pa": {"precursor": 10, "co-reactant": 100}}, "surfaces": {"Ru(10-10)": {"is": "bare Ru(10-10)", "note": "In r²SCAN+rVV10 this slab is slightly lower with weak magnetic moments, which are probably an artefact of the functional.", "work_function_eV": {"r²SCAN+rVV10": 4.86}}, "Si₃N₄": {"is": "amorphous Si₃N₄ with 4.3 NH₂ and 4.3 NH per nm²", "note": "This is one patch of 1.2 nm² of one glass, whose sites differ from each other and from other patches'. Its top has tetrahedra that share an edge, which may be unusually reactive.", "slab's_band_edges_from_the_vacuum_eV": {"r²SCAN+rVV10": {"highest_filled": -4.53, "lowest_empty": -0.76}, "HSE06-D3(BJ)": {"highest_filled": -5.15, "lowest_empty": -0.75}}}}, "precursor_on_the_clean_surfaces": {"Ru(10-10)": {"cell": "0.92 nm², 64 atoms before the gas, 3×3 k-points and 570 eV", "whole_molecule": {"held_by": "4 bonds between its Mo and the face's Ru and 4 bonds between its F and the face's Ru", "shortest_distances_Å": {"its Mo to the face's Ru": 2.69, "its F to the face's Ru": 2.04}, "its_most_stretched_bond": "Mo–F, by 16%", "bader_charge_of_the_bound_molecule_e": -1.39, "binding_energy_eV": {"r²SCAN+rVV10": -3.35, "rev-vdW-DF2": -2.74, "optB88-vdW": -2.82, "spread": "0.61 eV (18%)"}, "vibrations": "calculated", "desorption": {"log10_prefactor_per_second_at_400_C": 17.3, "log10_rate_constant_per_second": {"r²SCAN+rVV10": [-13.8, -6.9, -2.5], "rev-vdW-DF2": [-8.0, -2.3, 1.2], "optB88-vdW": [-8.8, -2.9, 0.7], "spread": [5.8, 4.6, 3.7]}}}, "fastest_reaction_by_r²SCAN+rVV10_at_400_C": {"equation": "MoF₆ → MoF₅* + F*", "doubts": ["Some of these results are doubtful; see the notes after them."], "sort": "scission of its Mo–F bond", "lengths_at_its_top_Å": {"Mo–F, parting": 2.98}, "bader_charge_of_the_gas's_atoms_at_its_end_e": -1.72, "barrier_eV": {"r²SCAN+rVV10": 0.21, "rev-vdW-DF2": 0.16, "optB88-vdW": 0.17, "spread": "0.05 eV (24%)"}, "reaction_energy_eV": {"r²SCAN+rVV10": -3.92, "rev-vdW-DF2": -3.2, "optB88-vdW": -3.3, "spread": "0.72 eV (18%)"}, "vibrations": "calculated", "log10_prefactor_per_second_at_400_C": 13.3, "notes_on_the_results": {"doubts": ["Its reaction energy is that of a lower form of the product, to which no way was calculated."]}}}, "Si₃N₄": {"cell": "1.16 nm², 105 atoms before the gas, 1×1 k-points and 570 eV", "whole_molecule": {"held_by": "1 bond between its Mo and the face's N and 4 hydrogen bonds between its F and the face's H", "shortest_distances_Å": {"its Mo to the face's N": 2.32, "its F to the face's H": 2.12}, "bader_charge_of_the_bound_molecule_e": -0.38, "binding_energy_eV": {"r²SCAN+rVV10": -1.23, "rev-vdW-DF2": -0.95, "optB88-vdW": -1.14, "HSE06-D3(BJ)": -1.15, "spread": "0.28 eV (23%)"}, "vibrations": "calculated", "desorption": {"log10_prefactor_per_second_at_400_C": 17.3, "log10_rate_constant_per_second": {"r²SCAN+rVV10": [7.0, 9.3, 10.8], "rev-vdW-DF2": [9.7, 11.4, 12.5], "optB88-vdW": [7.9, 10.0, 11.3], "HSE06-D3(BJ)": [7.8, 9.9, 11.3], "spread": [2.7, 2.1, 1.7]}}}, "fastest_reaction_by_r²SCAN+rVV10_at_400_C": {"equation": "N–H* + MoF₆ → N–MoF₅* + HF", "doubts": ["Some of these results are doubtful; see the notes after them."], "sort": "exchange of its F with the face's N–H", "lengths_at_its_top_Å": {"N–H, parting": 1.43, "Mo–F, parting": 1.9, "Mo–N, forming": 2.2}, "barrier_eV": {"r²SCAN+rVV10": 0.59, "rev-vdW-DF2": 0.58, "optB88-vdW": 0.62, "HSE06-D3(BJ)": 0.6, "spread": "0.04 eV (7%)"}, "reaction_energy_with_the_by_product_in_the_gas_eV": {"r²SCAN+rVV10": -0.37, "rev-vdW-DF2": -0.33, "optB88-vdW": -0.47, "HSE06-D3(BJ)": -0.64, "spread": "0.31 eV (84%)"}, "desorption_barrier_of_the_by_product_eV": {"r²SCAN+rVV10": 0.44, "rev-vdW-DF2": 0.39, "optB88-vdW": 0.44, "HSE06-D3(BJ)": 0.35, "spread": "0.09 eV (20%)"}, "vibrations": "calculated", "log10_prefactor_per_second_at_400_C": 12.1, "notes_on_the_results": {"doubts": ["Another proposed path, which might be lower, came to nothing in DFT."]}}, "other_reactions": [{"equation": "MoF₆ → MoF₅* + F*, opening one of the face's Si–N bonds", "r²SCAN+rVV10": {"reaction_energy_eV": -1.85}, "notes_on_the_results": {"doubts": ["At 400 °C its product mostly falls back."]}}]}}, "co_reactant_on_the_clean_surface": {"Ru(10-10)": {"cell": "0.92 nm², 64 atoms before the gas, 3×3 k-points and 510 eV", "doubts": ["Some of these results are doubtful; see the notes after them."], "whole_molecule": {"held_by": "2 bonds between its H and the face's Ru", "shortest_distances_Å": {"its H to the face's Ru": 1.72}, "its_most_stretched_bond": "H–H, by 25%", "bader_charge_of_the_bound_molecule_e": -0.08, "binding_energy_eV": {"r²SCAN+rVV10": -0.73, "rev-vdW-DF2": -0.59, "optB88-vdW": -0.52, "spread": "0.21 eV (29%)"}, "vibrations": "calculated", "desorption": {"log10_prefactor_per_second_at_400_C": 14.4, "log10_rate_constant_per_second": {"r²SCAN+rVV10": [7.9, 9.4, 10.3], "rev-vdW-DF2": [9.3, 10.4, 11.1], "optB88-vdW": [10.0, 11.0, 11.6], "spread": [2.1, 1.6, 1.3]}}}, "fastest_reaction_by_r²SCAN+rVV10_at_400_C": {"equation": "H₂ → H* + H*", "doubts": ["Some of these results are doubtful; see the notes after them."], "sort": "scission of its H–H bond", "bader_charge_of_the_gas's_atoms_at_its_end_e": -0.52, "reaction_energy_eV": {"r²SCAN+rVV10": -1.25, "rev-vdW-DF2": -1.09, "optB88-vdW": -1.02, "spread": "0.23 eV (18%)"}, "vibrations": "calculated", "notes_on_the_results": {"doubts": ["No barrier was found on the path to its product. By r²SCAN+rVV10 at 400 °C its H could return within a second, so its rate holds only if that H is carried off."]}}, "log10_rate_of_the_fastest_reaction_per_site_per_second": {"r²SCAN+rVV10": [6.2, 6.2, 6.1], "rev-vdW-DF2": [6.2, 6.2, 6.1], "optB88-vdW": [6.2, 6.2, 6.1], "spread": [0.0, 0.0, 0.0]}, "notes_on_the_results": {"doubts": ["The bound molecule has a bond far longer than in the gas (H–H, by 25%), so it's only loosely called whole."]}}}, "co_reactant_on_what_the_precursor_leaves_at_250_C": {"Si₃N₄": {"the_fragment": "It's the product of N–H* + MoF₆ → N–MoF₅* + HF. The fragment is taken as given. By r²SCAN+rVV10 at 250 °C and 10 Pa it forms at 10^4.0 s⁻¹ for each site. That first reaction has doubts of its own. An atom that is called the face's may be the fragment's.", "cell": "1.16 nm², 110 atoms before the gas, 1×1 k-points and 570 eV", "whole_molecule": {"held_by": "no bond or hydrogen bond, going by distances", "shortest_distances_Å": {"its H to the face's Si": 3.14}, "bader_charge_of_the_bound_molecule_e": 0.0, "binding_energy_eV": {"r²SCAN+rVV10": -0.08, "rev-vdW-DF2": -0.09, "optB88-vdW": -0.11, "HSE06-D3(BJ)": -0.1, "spread": "0.03 eV"}, "vibrations": "calculated", "desorption": {"log10_prefactor_per_second_at_400_C": 12.4, "log10_rate_constant_per_second": {"r²SCAN+rVV10": [12.7, 12.6, 12.6], "rev-vdW-DF2": [12.6, 12.6, 12.5], "optB88-vdW": [12.4, 12.4, 12.4], "HSE06-D3(BJ)": [12.5, 12.5, 12.4], "spread": [0.3, 0.2, 0.2]}}}, "fastest_reaction_by_r²SCAN+rVV10_at_400_C": {"equation": "MoF₅* + H₂ → MoHF₄* + HF", "doubts": ["Some of these results are doubtful; see the notes after them."], "sort": "transfer of its hydrogen to the fragment's F", "lengths_at_its_top_Å": {"H–H, parting": 2.05, "Mo–F, parting": 3.18, "Mo–H, forming": 1.65}, "barrier_eV": {"r²SCAN+rVV10": 0.89, "rev-vdW-DF2": 0.95, "optB88-vdW": 1.01, "HSE06-D3(BJ)": 0.98, "spread": "0.12 eV (13%)"}, "top_eV": {"r²SCAN+rVV10": 0.81, "rev-vdW-DF2": 0.86, "optB88-vdW": 0.9, "HSE06-D3(BJ)": 0.88, "spread": "0.09 eV (11%)"}, "reaction_energy_with_the_by_product_in_the_gas_eV": {"r²SCAN+rVV10": 1.25, "rev-vdW-DF2": 1.23, "optB88-vdW": 1.31, "HSE06-D3(BJ)": 0.86, "spread": "0.45 eV (36%)"}, "the_same_with_the_product_settled_to_a_lower_form_which_the_rates_do_not_use_eV": {"r²SCAN+rVV10": 1.02, "rev-vdW-DF2": 0.99, "optB88-vdW": 1.09, "HSE06-D3(BJ)": 0.54, "spread": "0.55 eV (54%)"}, "desorption_barrier_of_the_by_product_eV": {"r²SCAN+rVV10": 0.64, "rev-vdW-DF2": 0.59, "optB88-vdW": 0.63, "HSE06-D3(BJ)": 0.6, "spread": "0.05 eV (8%)"}, "vibrations": "calculated", "log10_prefactor_per_second_at_400_C": 9.0, "notes_on_the_results": {"doubts": ["Its saddle is very loose, or another motion's."]}}, "log10_rate_of_the_fastest_reaction_per_site_per_second": {"r²SCAN+rVV10": [-6.8, -4.6, -3.3], "rev-vdW-DF2": [-7.2, -5.0, -3.6], "optB88-vdW": [-7.6, -5.2, -3.8], "HSE06-D3(BJ)": [-7.3, -5.1, -3.7], "spread": [0.8, 0.6, 0.5]}}}, "comparison": {"about": "These are calculated steps on ideal slabs, and no forecast of whether or where a film grows, even where the methods agree. A rule that we built on such steps called 22 of 50 published cases of selective deposition rightly (44%), where always saying “no selectivity” gets 25. What follows comes from the same states as the rates above. The precursor's uptake is how often an empty site gains it for at least a second. Where the bound molecule stays that long, every collision is assumed to count, less any that a calculated saddle before that state turns back. Otherwise it's the collisions times the chance of its likeliest reaction that leaves its central atom there. It has a range where a product can fall back or carry that atom off, or where the whole molecule, if it ignored its neighbours, would fill most sites but leaves within a second, as the further step that uses that state up takes a second or no time. Where r²SCAN+rVV10 has a by-product leave within that second, its calculated exit is the further step, and gives no range.", "log10_of_the_precursor's_uptake_on_Ru(10-10)_over_that_on_Si₃N₄": {"r²SCAN+rVV10": [0.2, 1.0, 1.7], "rev-vdW-DF2": [2.2, 2.9, 3.3], "optB88-vdW": [0.5, 1.8, "1.4 to 2.4"], "spread": [2.0, 1.9, 1.9]}, "at_400_C": "By r²SCAN+rVV10, on Ru(10-10) the precursor binds by 3.4 eV and stays, and is assumed to be taken up at every collision, which is an upper limit, as any barrier on its way in is left out. On Si₃N₄ the precursor is taken up by reacting (N–H* + MoF₆ → N–MoF₅* + HF), at about 10^3 s⁻¹. Its calculated uptake is at least tenfold faster on Ru(10-10) by all 3 methods. It's over 1 s⁻¹ on both by all 3 methods."}, "run_times": {"about": "Measured hours of all the calculations that this pair draws on, most of which other records share. A card is a GPU.", "programs": ["dft", "dft", "PET-MAD-S 1.6.0", "simple-dftd3 1.7"], "r²SCAN+rVV10": {"core_hours": 601.5}, "rev-vdW-DF2": {"core_hours": 41.87}, "optB88-vdW": {"core_hours": 48.26}, "HSE06-D3(BJ)": {"core_hours": 2.89, "card_hours": 0.09}, "searches, and other runs": {"core_hours": 155.71, "card_hours": 0.1}}}